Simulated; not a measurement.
{"formula": "Cu2In2Hf3Se8", "space_group": "C2/m", "property": "band gap", "method": {"name": "HSE06, without phonons or spin–orbit coupling, but for the values that name the coupling", "program": "dft", "known_error": "In our tests on nine compounds of Cu with an early transition metal, HSE06 was usually too wide, by 0.3 eV on average, and in two such oxides of Ag it was within 0.25."}, "notes": ["HSE06's band edges were sought on its k-mesh, at points where the ground state's bands lie at or near their edges, and where its own levels pointed to a narrower gap. So a place that symmetry doesn't fix is usually taken from those bands, and is only rough.", "The change that spin–orbit coupling makes to the gap is from HSE06 made self-consistent with it.", "Coordinates of k are in the reciprocal axes of the conventional cell."], "structure": {"cell": {"a": 14.643, "b": 3.802, "c": 14.287, "beta": 113.23}, "sites": [["Cu", "4i", 0.4539, 0, 0.8021], ["In", "4i", 0.1614, 0, 0.7911], ["Hf", "2a", 0, 0, 0], ["Hf", "4i", 0.158, 0, 0.378], ["Se", "4i", 0.148, 0, 0.1881], ["Se", "4i", 0.2007, 0, 0.5807], ["Se", "4i", 0.3951, 0, 0.0468], ["Se", "4i", 0.4778, 0, 0.6452]], "relaxed_in": "r²SCAN", "starting_structure": "a calculated one from the Open Quantum Materials Database"}, "values": {"band_gap_eV": 1.25, "gap_type": "indirect", "valence_top_at": "near k = (0.5, 0, 0)", "conduction_bottom_at": "zone-boundary point k = (0, 0, 0.5)", "least_direct_gap_eV": 1.32, "least_direct_gap_at": "near k = (0.5, 0, 0)", "band_gap_with_spin_orbit_eV": 1.17, "least_direct_gap_with_spin_orbit_eV": 1.26}, "ground_state": {"method": "r²SCAN", "program": "dft", "energy_above_hull_meV_per_atom": 51, "band_gap_eV": 0.81, "band_gap_with_spin_orbit_eV": 0.76, "magnetic_order": "none"}, "notes_on_the_results": {"notes": ["At their nearest, the two edges' k-points lie 0.26 Å⁻¹ apart."]}, "run_times": {"this_property": ["HSE06 single point with band energies, 2 runs (15 atoms): 17 s (15 k-points, bands at 2 k-points) and 1.7 min (48 k-points, bands at 5 k-points) on 16 vCPUs.", "HSE06 single point (15 atoms, 48 k-points): 59 s on 16 vCPUs (Intel Xeon).", "HSE06+SOC single point with band energies (15 atoms, 15 k-points, bands at 2 k-points): 1.8 min on 32 vCPUs (Intel Xeon).", "Together these used 1.7 vCPU-hours."]}}